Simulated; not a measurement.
{"formula": "C9H12N2O3S", "space_group": "P-1", "property": "electric field gradients and quadrupole couplings", "method": {"name": "r²SCAN+rVV10", "program": "dft", "known_error": "In our tests on 74 crystals, 83 quadrupole couplings of various elements lay typically 10% from the measured ones, and within 25% four times in five, though small ones can be far off."}, "notes": ["The gradients are for atoms at rest. Vzz is the tensor's principal value of largest size. A coupling is the size of eQVzz/h, for the isotope's tabulated quadrupole moment Q (Stone, IAEA, INDC(NDS)-0833, 2021). A site's number counts its element's sites in the structure's order.", "Our tests had no ²H, and no ¹⁴N in a molecule. Where water or a CH₃, NH₃ or NH₄ group turns, a measured coupling is an average, and can be far smaller.", "The remaining notes are on the crystal's structure and ground state.", "In a crystal of molecules, the gap in r²SCAN+rVV10 was typically 35 to 45% narrower than by G₀W₀ in our tests."], "caution": "Some of these results are doubtful; see the notes after them.", "structure": {"cell": {"a": 5.213, "b": 8.222, "c": 11.999, "alpha": 90.94, "beta": 92.58, "gamma": 96.83}, "sites": [["C", "2i", 0.0521, 0.2091, 0.4308], ["C", "2i", 0.0658, 0.6934, 0.3914], ["C", "2i", 0.1034, 0.702, 0.5066], ["C", "2i", 0.1259, 0.2231, 0.6598], ["C", "2i", 0.1618, 0.2256, 0.7767], ["C", "2i", 0.2244, 0.597, 0.3212], ["C", "2i", 0.2791, 0.659, 0.9577], ["C", "2i", 0.2869, 0.1315, 0.596], ["C", "2i", 0.4014, 0.0935, 0.1268], ["H", "2i", 0.1295, 0.758, 0.7082], ["H", "2i", 0.099, 0.503, 0.2728], ["H", "2i", 0.1274, 0.7381, 0.9434], ["H", "2i", 0.2, 0.5302, 0.9513], ["H", "2i", 0.2513, 0.6415, 0.5492], ["H", "2i", 0.2734, 0.0529, 0.1925], ["H", "2i", 0.327, 0.6767, 0.2615], ["H", "2i", 0.3549, 0.0658, 0.4336], ["H", "2i", 0.3655, 0.538, 0.3708], ["H", "2i", 0.3012, 0.0769, 0.0449], ["H", "2i", 0.3798, 0.6867, 0.0387], ["H", "2i", 0.4259, 0.9694, 0.8679], ["O", "2i", 0.0294, 0.1902, 0.322], ["O", "2i", 0.3531, 0.6676, 0.7418], ["O", "2i", 0.4572, 0.0528, 0.6363], ["N", "2i", 0.1869, 0.2294, 0.8734], ["N", "2i", 0.2415, 0.134, 0.4814], ["S", "2i", 0.5105, 0.691, 0.8519]], "relaxed_in": "r²SCAN+rVV10", "starting_structure": "a measured one from the Crystallography Open Database"}, "values": {"sites": {"C1": {"Vzz_1e21_V_per_m2": -2.94, "asymmetry": 0.55}, "C2": {"Vzz_1e21_V_per_m2": 4.29, "asymmetry": 0.15}, "C3": {"Vzz_1e21_V_per_m2": -0.63, "asymmetry": 0.69}, "C4": {"Vzz_1e21_V_per_m2": 1.71, "asymmetry": 0.26}, "C5": {"Vzz_1e21_V_per_m2": -3.89, "asymmetry": 0.06}, "C6": {"Vzz_1e21_V_per_m2": 0.99, "asymmetry": 0.17}, "C7": {"Vzz_1e21_V_per_m2": 2.21, "asymmetry": 0.07}, "C8": {"Vzz_1e21_V_per_m2": -2.59, "asymmetry": 0.98}, "C9": {"Vzz_1e21_V_per_m2": 2.42, "asymmetry": 0.18}, "H1": {"Vzz_1e21_V_per_m2": 1.84, "asymmetry": 0.25, "isotope": "2H", "quadrupole_coupling_size_MHz": 0.127, "highest_NQR_line_MHz": 0.103}, "H2": {"Vzz_1e21_V_per_m2": 2.76, "asymmetry": 0.03, "isotope": "2H", "quadrupole_coupling_size_MHz": 0.191, "highest_NQR_line_MHz": 0.144}, "H3": {"Vzz_1e21_V_per_m2": 2.79, "asymmetry": 0.03, "isotope": "2H", "quadrupole_coupling_size_MHz": 0.192, "highest_NQR_line_MHz": 0.146}, "H4": {"Vzz_1e21_V_per_m2": 2.73, "asymmetry": 0.04, "isotope": "2H", "quadrupole_coupling_size_MHz": 0.189, "highest_NQR_line_MHz": 0.144}, "H5": {"Vzz_1e21_V_per_m2": 2.89, "asymmetry": 0.11, "isotope": "2H", "quadrupole_coupling_size_MHz": 0.2, "highest_NQR_line_MHz": 0.156}, "H6": {"Vzz_1e21_V_per_m2": 2.78, "asymmetry": 0.04, "isotope": "2H", "quadrupole_coupling_size_MHz": 0.192, "highest_NQR_line_MHz": 0.146}, "H7": {"Vzz_1e21_V_per_m2": 2.77, "asymmetry": 0.03, "isotope": "2H", "quadrupole_coupling_size_MHz": 0.192, "highest_NQR_line_MHz": 0.145}, "H8": {"Vzz_1e21_V_per_m2": 2.29, "asymmetry": 0.21, "isotope": "2H", "quadrupole_coupling_size_MHz": 0.158, "highest_NQR_line_MHz": 0.127}, "H9": {"Vzz_1e21_V_per_m2": 2.83, "asymmetry": 0.03, "isotope": "2H", "quadrupole_coupling_size_MHz": 0.196, "highest_NQR_line_MHz": 0.148}, "H10": {"Vzz_1e21_V_per_m2": 2.74, "asymmetry": 0.03, "isotope": "2H", "quadrupole_coupling_size_MHz": 0.19, "highest_NQR_line_MHz": 0.143}, "H11": {"Vzz_1e21_V_per_m2": 2.74, "asymmetry": 0.02, "isotope": "2H", "quadrupole_coupling_size_MHz": 0.189, "highest_NQR_line_MHz": 0.143}, "H12": {"Vzz_1e21_V_per_m2": 2.76, "asymmetry": 0.04, "isotope": "2H", "quadrupole_coupling_size_MHz": 0.191, "highest_NQR_line_MHz": 0.145}, "O1": {"Vzz_1e21_V_per_m2": 13.8, "asymmetry": 0.34, "isotope": "17O", "quadrupole_coupling_size_MHz": 8.54, "highest_NQR_line_MHz": 2.51}, "O2": {"Vzz_1e21_V_per_m2": 16.8, "asymmetry": 0.04, "isotope": "17O", "quadrupole_coupling_size_MHz": 10.4, "highest_NQR_line_MHz": 3.12}, "O3": {"Vzz_1e21_V_per_m2": -12.8, "asymmetry": 0.73, "isotope": "17O", "quadrupole_coupling_size_MHz": 7.93, "highest_NQR_line_MHz": 2.19}, "N1": {"Vzz_1e21_V_per_m2": -7.19, "asymmetry": 0.38, "Vzz_axis": "towards a neighbouring C", "isotope": "14N", "quadrupole_coupling_size_MHz": 3.56, "highest_NQR_line_MHz": 3.01}, "N2": {"Vzz_1e21_V_per_m2": -4.8, "asymmetry": 0.69, "Vzz_axis": "at 88° to the line to its nearest atom, an H", "isotope": "14N", "quadrupole_coupling_size_MHz": 2.37, "highest_NQR_line_MHz": 2.19}, "S": {"Vzz_1e21_V_per_m2": -20.6, "asymmetry": 0.41, "isotope": "33S", "quadrupole_coupling_size_MHz": 34.6, "highest_NQR_line_MHz": 17.8}}}, "ground_state": {"method": "r²SCAN+rVV10", "program": "dft", "energy_above_hull_meV_per_atom": 201, "magnetic_order": "none"}, "notes_on_the_results": {"notes": ["By Löwdin's projections, N1's p orbital along the axis of Vzz holds 1.49 electrons, and the two across it 1.15 each on average; N2's p orbital along the axis of Vzz holds 1.52 electrons, and the two across it 1.26 each on average. These counts move charge from anions to cations, so they compare only between sites with like neighbours, and to about 0.03 electron. In our tests such counts followed large changes of a gradient, but not always those of about 10%.", "Where the asymmetry is near 1, Vzz's sign and axis say little.", "The remaining notes are on the crystal's structure and ground state.", "Its volume ends 6% smaller than in the measured structure from which it began. The calculation leaves out thermal and zero-point expansion."]}, "run_times": {"this_property": ["r²SCAN+rVV10 single point with electric field gradients (54 atoms, 84 k-points): 15 s on 16 vCPUs (AMD EPYC).", "r²SCAN+rVV10 single point (54 atoms, 84 k-points): 30 s on 16 vCPUs (AMD EPYC).", "Together these used 12 vCPU-minutes."]}}